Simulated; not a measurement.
{"formula": "RbCaH3", "space_group": "Pm-3m", "property": "quasiparticle band gap", "method": {"name": "G₀W₀ from r²SCAN, without phonons or spin–orbit coupling, but for the values that name the coupling", "program": "dft", "known_error": "In our tests on 44 semiconductors without heavy atoms, none an oxide, G₀W₀ from r²SCAN missed the measured band gap by 0.15 eV on average, and was more often too wide."}, "notes": ["For the gap with spin–orbit coupling, each band edge is moved as the coupling moves it in r²SCAN.", "Excitons absorb light below this gap: by some tens of meV in a covalent semiconductor, by up to several tenths of an eV in an oxide, and by 1 to 4 eV where molecular ions or separate groups, such as NO₂⁻ or VO₄³⁻, hold them.", "The DFT code gives the quasiparticle levels, and our own scripts extrapolate them in plane waves and k-points and interpolate them onto a denser mesh of k-points."], "caution": "Some of these results are doubtful; see the notes after them.", "structure": {"cell": {"a": 4.515}, "sites": [["Rb", "1a", 0, 0, 0], ["Ca", "1b", 0.5, 0.5, 0.5], ["H", "3c", 0, 0.5, 0.5]], "relaxed_in": "r²SCAN", "starting_structure": "a measured one from the Crystallography Open Database"}, "values": {"band_gap_eV": 6.2, "gap_type": "indirect, but nearly direct", "valence_top_at": "X", "conduction_bottom_at": "M", "least_direct_gap_eV": 6.21, "least_direct_gap_at": "M", "numerical_error_eV": 0.05, "quasiparticle_weight_at_valence_top": 0.78, "quasiparticle_weight_at_conduction_bottom": 0.83, "gap_between_the_same_states_in_r²SCAN_eV": 3.91, "gap_between_the_same_states_with_bare_exchange_eV": 11.5, "band_gap_with_spin_orbit_eV": 6.2, "gap_type_with_spin_orbit": "direct, or nearly so", "valence_top_with_spin_orbit_at": "M", "least_direct_gap_with_spin_orbit_eV": 6.2}, "ground_state": {"method": "r²SCAN", "program": "dft", "energy_above_hull_meV_per_atom": 9, "band_gap_eV": 3.77, "magnetic_order": "none"}, "notes_on_the_results": {"notes": ["Other k-points, in another valley or along a flat band, lie so near an edge in energy that whether the gap is direct is too close to tell. Taken at face value, the valence band is 0.01 eV lower at M than at X.", "In r²SCAN the valence-band top is at M, where G₀W₀'s band is too near its own top to tell which is higher.", "In r²SCAN, G₀W₀'s two edge states lie 0.14 eV farther apart than r²SCAN's own band edges.", "On 64 k-points, with the screening and the empty bands cut off at 100 eV, G₀W₀'s gap is an unconverged 6.10 eV. Extrapolating the mesh, from 32 and 64 points, changes that by +0.01 eV. Extrapolating the basis, by runs with harder PAW files and cutoffs of up to 400 eV on a coarser mesh, and by a remainder that is fitted to higher cutoffs in small cells, changes it by +0.09 eV. The numerical error is about ±0.05 eV, mostly from the basis.", "Spin–orbit coupling changes r²SCAN's gap by under 0.02 eV."]}, "run_times": {"this_property": ["G₀W₀@r²SCAN quasiparticle energies with their ground state, 6 runs (5 atoms): from 7 s (4 k-points, 220 bands, 100 eV screening cutoff) to 40 s (4 k-points, 1,683 bands, 400 eV screening cutoff) on 4 vCPUs (Intel Xeon), summing to 91 s.", "r²SCAN single point with band energies (5 atoms, 5×5×5 k-mesh, bands at 6 k-points): 5 s on 4 vCPUs (Intel Xeon).", "r²SCAN+SOC single point with band energies (5 atoms, 5×5×5 k-mesh, with a search for the band edges over many further k-points): 7 s on 16 vCPUs (Intel Xeon).", "Together these used 8.3 vCPU-minutes."]}}